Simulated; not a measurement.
{"formula": "HfO2", "space_group": "P2_1/c", "property": "point defect", "of": {"defect": "Sc on Hf's site"}, "method": {"name": "HSE06 supercell at one k-point, with the atoms relaxed from where r²SCAN left them after a search in PBEsol, and corrected for its size, with r²SCAN's changes of energy in a larger supercell of 144 atoms", "program": "VASP 6.6.1, with our DFT code for the band gap and the permittivities, and pydefect 0.10.1 for the correction", "known_error": "Only two deep acceptors' levels were checked, which were 0.06 and 0.13 eV deeper than measured; it binds localised holes less deeply than our study in r²SCAN, by up to 2 eV in the widest gaps; those tests had no larger supercell and no relaxation in the hybrid."}, "notes": ["Charges from +3 to −1 were calculated, in a supercell of 72 atoms whose images lie 9.5 Å apart. There, at one mean-value k-point, away from Γ, VASP relaxed 51 defect structures with PBEsol, and then, with r²SCAN, the best at each charge that the defect held. A relaxation stops, often at its first step in the second functional, once it is predicted to gain under 4 meV more in the first or 8 meV in the second, and that gain is counted. One that runs out of steps may have up to 50 meV left. The size correction (after Kumagai and Oba) uses a static permittivity of 15 to 20 by axis.", "This Sc has no valence electron left to give once the defect's charge is −1, so at +1 the further holes are on the host's atoms, some of which may have formed a new bond. Only the nearest neighbours are listed, so longer bonds may be left out.", "The remaining notes are on the crystal's structure and ground state.", "The gap in r²SCAN is typically 20 to 30% too narrow, by our tests."], "caution": "Some of these results are doubtful; see the notes after them.", "values": {"host_band_gap_eV": 5.72, "stable_charges": [2, 1, -1], "further_charges_may_be_stable": true, "transition_levels": [{"charges": "+2/+1", "above_valence_band_eV": 0.3, "below_conduction_band_eV": 5.42}, {"charges": "+1/-1", "above_valence_band_eV": 0.85, "below_conduction_band_eV": 4.86}]}, "structure": {"cell": {"a": 5.115, "b": 5.181, "c": 5.296, "beta": 99.48}, "sites": [["Hf", "4e", 0.2238, 0.0419, 0.2918], ["O", "4e", 0.0519, 0.7424, 0.5216], ["O", "4e", 0.4302, 0.1667, 0.6556]], "relaxed_in": "r²SCAN", "starting_structure": "a measured one from the Crystallography Open Database"}, "ground_state": {"method": "r²SCAN", "program": "our DFT code", "energy_above_hull_meV_per_atom": 0, "magnetic_order": "none"}, "notes_on_the_results": {"notes": ["VASP then relaxed the perfect cell and five of the defect's structures in HSE06, on the same lattice. The perfect cell's atoms moved by up to 0.01 Å, which gained 0.02 eV, and the defect's structures were given the same moves beforehand. The valence-band top is the perfect cell's highest level, moved by r²SCAN's step from its k-point to the true top. The gap of 5.72 eV is HSE06's by our DFT code on r²SCAN's structure, plus the 0.03 eV by which relaxing widened it at the cell's k-point. These values leave out spin–orbit coupling, which hardly changes the ground state's gap.", "With r²SCAN, VASP also relaxed the states that are stable or nearly so in a larger supercell, of 144 atoms whose images lie 12.4 Å apart, and corrected them likewise. That changed their energies by +0.06 eV at +1, +0.01 eV at 0 and +0.01 eV at −1. HSE06 wasn't run in that cell, and its energies at those charges are given the same changes.", "As the Fermi level rises through the gap, the defect's charge goes from +2 to +1, then −1. (+2/+1) lies 0.30 eV above the valence-band top and 5.42 eV below the conduction-band bottom. (+1/−1) lies 0.85 eV above the valence-band top and 4.86 eV below the conduction-band bottom. It takes more than one electron at once (negative U), and there the charge 0 lies 0.31 eV higher.", "Counting from the valence-band top, the study from r²SCAN's energies, in HSE06's gap of 5.69 eV on r²SCAN's structure, has (+1/0) unsettled at 0.59 eV; (0/−1) at 0.81 eV. That study's energy at a charge of 0 isn't plain r²SCAN's, whose self-interaction tends to spread a carrier. The trapped hole's energy is taken from its orbital, as calculated in the same structure without that carrier.", "At a charge of −1, it has 7 O at 2.06 to 2.33 Å, where Hf had 7 O at 2.04 to 2.25 Å. At a charge of +1, it has 7 O at 2.07 to 2.25 Å, where Hf had 7 O at 2.04 to 2.25 Å, and one O atom has moved 0.9 Å off its site. At a charge of +2, with one unpaired electron and 70% of the atoms' spin on two O, it has 7 O at 2.01 to 2.43 Å, where Hf had 7 O at 2.04 to 2.25 Å, and lies 0.3 Å off the site, and one O atom has moved 1.1 Å off its site.", "At a charge of +3 the run of a structure that isn't among the stable ones in r²SCAN didn't finish soundly, and is left out.", "The defect's own relaxation in HSE06 gained 0.30 eV at +2, 0.03 eV at +1, 0.01 eV at 0 and 0.00 eV at −1. With self-interaction taken out, the study in r²SCAN traps a hole 0.81 eV from the valence-band top, at a charge of 0. Methods can differ by half an eV or more on such a carrier, even on one structure.", "The following capture's numbers are only for information, and aren't settled, since one of its two states isn't counted as stable. At a charge of 0 the defect can capture an electron from the conduction-band bottom, which frees 5.17 eV. The atoms then move, by 2.9 amu^½ Å in mass-weighted distance, and give 1.31 eV to phonons, so the emission peaks at 3.86 eV. Of that relaxation, 0.36 eV is the correction for the cell's size, mostly for the ions' polarisation beyond it. The motion and its forces are only those within the cell. By the forces that set off that motion, the phonons' mean energy is 51 meV, and so the Huang–Rhys factor is 26. That makes the band 0.61 eV wide at half its height in the cold, and 0.70 eV at 300 K. The two states' parabolas cross 2.9 eV up, which is the classical barrier to capture without light. Any error in HSE06's gap passes into these energies. This capture is at the level (0/−1), 0.55 eV above the valence-band top and 5.17 eV below the conduction-band bottom. That isn't among the levels above, since the state at a charge of 0 misses being stable by 0.31 eV where it comes nearest. In that state, with one unpaired electron and 70% of the atoms' spin on one O, it has 7 O at 2.05 to 2.35 Å, where Hf had 7 O at 2.04 to 2.25 Å.", "Where Sc has a partly filled d or f shell, its levels are less sure, since its starting structures and spins are r²SCAN's, and a hybrid too can misplace such a shell. That near the valence-band top, and at so high a charge, (+2/+1) may not lie in the gap at all, given the error of the correction for the cell's size.", "HSE06 often makes so wide a gap too narrow, by a few tenths of an eV or, in the widest, by over 2 eV, so levels may lie further from one edge or both than is given, and one just inside the true gap may be missed."]}, "run_times": {"this_property": ["Our DFT code, r²SCAN single point (12 atoms, 72 k-points): 15 s on 4 vCPUs (Intel Xeon).", "Our DFT code, HSE06 single point with band energies (12 atoms, 40 k-points, bands at 5 k-points): 63 s on 16 vCPUs (Intel Xeon).", "Our DFT code, r²SCAN single point with band energies (12 atoms, 126 k-points, bands at 4 k-points): 15 s on 4 vCPUs (Intel Xeon).", "Our DFT code, r²SCAN DFPT Γ-point phonons, permittivity and Born charges with their ground state (12 atoms, 72 k-points, further k-points of its own for the field's response): 29 s on 16 vCPUs (Intel Xeon).", "pydefect, finite-size charge corrections, 69 runs: 2 to 5 s each on 4 vCPUs, summing to 2.7 min.", "Its runs, timed or not, include those on the perfect crystal, and the semilocal search for the defect's structures."]}}